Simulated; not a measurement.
{"formula": "Ca4AuIn", "space_group": "P2_1/m", "property": "relaxed structure and formation energy", "method": {"name": "r²SCAN", "program": "dft", "known_error": "On alloys and other crystals with few anions or none in our tests, it missed measured formation enthalpies by 0.05 eV per atom and volumes by 1.5% on average. Its competing phases and elements may have used any of our builds. Put on one zero, their energies agreed within 0.13 meV per atom in nine of ten, but about one magnetic run in fifty ended in another state."}, "notes": ["A learned potential took the relaxation's first steps, and DFT finished it. No distortion of lower symmetry was looked for, except any that an order of spins or orbitals brings, so the crystal may be unstable against one.", "The values with spin–orbit coupling rest on a further run, with no atom moved. All the others leave it out.", "The hull is built from a list of measured and predicted phases of these elements, in the same method. Most of those were relaxed by a learned potential and then loosely by DFT, which in a few left the potential's cell as it was.", "In our tests the cohesive energies of 22 transition metals missed by 0.4 eV per atom on average, and a compound carries its elements' errors in proportion.", "The states at the Fermi level are averaged over about 0.1 eV.", "A label such as Ca1 counts that element's sites, in the structure's order.", "The formation energy is relative to fcc Ca, fcc Au and tetragonal In.", "Our list of phases has no other structure of this formula, so none was compared."], "structure": {"cell": {"a": 5.743, "b": 7.475, "c": 8.8, "beta": 100.99}, "sites": [["Ca", "2e", 0.1437, 0.25, 0.0632], ["Ca", "2e", 0.7819, 0.25, 0.6283], ["Ca", "4f", 0.3249, 0.5148, 0.744], ["Au", "2e", 0.6255, 0.25, 0.9567], ["In", "2e", 0.2268, 0.25, 0.4269]], "relaxed_in": "r²SCAN", "before_relaxation": {"source": "a calculated one from the Alexandria database", "space_group": "P2_1/m", "cell": {"a": 5.809, "b": 7.28, "c": 8.936, "beta": 100.01}, "sites": [["Ca", "2e", 0.1526, 0.25, 0.0649], ["Ca", "2e", 0.7828, 0.25, 0.6284], ["Ca", "4f", 0.3205, 0.5123, 0.7436], ["Au", "2e", 0.6375, 0.25, 0.9567], ["In", "2e", 0.2271, 0.25, 0.4262]]}}, "values": {"formation_energy_eV_per_atom": -0.507, "energy_above_hull_meV_per_atom": 68, "cohesive_energy_eV_per_atom": 2.87, "band_gap_eV": 0.0, "states_at_fermi_level_per_eV_per_atom": 0.67, "unenhanced_sommerfeld_coefficient_mJ_per_K2_per_mol_of_atoms": 1.58, "density_g_per_cm3": 4.23, "volume_Å3_per_atom": 30.9, "magnetic_order": "none", "formation_energy_with_spin_orbit_eV_per_atom": -0.516, "band_gap_with_spin_orbit_eV": 0.0, "states_at_fermi_level_with_spin_orbit_per_eV_per_atom": 0.63, "dimensions_of_bonding": 3, "is_polar": false, "nearest_neighbours_Å": {"Ca–Au": 2.94, "Ca–In": 3.14}, "neighbours": {"Ca1": "2 Au at 2.94 and 3.09 Å, 1 In at 3.14 Å and 7 Ca at 3.65 to 3.99 Å [2 more Au at 3.98 Å]", "Ca2": "1 Au at 3.19 Å, 4 In (1 at 3.34, 1 at 3.38 and 2 at 3.77 Å) and 7 Ca (2 at 3.59, 4 at 3.67 and 1 at 3.99 Å)", "Ca3": "2 Au at 3.03 and 3.13 Å, 3 In (1 at 3.38, 1 at 3.67 and 1 at 3.68 Å) and 8 Ca at 3.52 to 3.96 Å", "Au": "7 Ca at 2.94 to 3.19 Å", "In": "11 Ca at 3.14 to 3.77 Å"}, "lowest_mixture_of_other_formulas": [{"formula": "Ca5Au2In", "space_group": "I4/mcm", "share_of_atoms": 0.583, "formation_energy_eV_per_atom": -0.666, "structure_is_from": "Alexandria"}, {"formula": "Ca8In3", "space_group": "P-1", "share_of_atoms": 0.344, "formation_energy_eV_per_atom": -0.423, "structure_is_from": "the Materials Project"}, {"formula": "Ca5Au2", "space_group": "C2/c", "share_of_atoms": 0.073, "formation_energy_eV_per_atom": -0.573, "structure_is_from": "the Materials Project"}], "energy_above_that_mixture_meV_per_atom": 68}, "notes_on_the_results": {"notes": ["No lower state came from starting with parallel or opposed spins."]}, "run_times": {"relaxation_and_ground_state": ["The learned potential PET-MAD, first guess at the structure, which DFT may not use (12 atoms): 11 s on 4 vCPUs (Intel Xeon).", "r²SCAN single point, 2 runs (12 atoms): 26 s (90 k-points, light settings) and 33 s (24 k-points, spin-polarised) on 4 vCPUs.", "r²SCAN single point, 9 runs (12 atoms): from 11 s to 31 s (both of those: 90 k-points, spin-polarised, light settings) on 16 vCPUs (AMD EPYC), summing to 2.8 min.", "r²SCAN relaxation (12 atoms, 112 k-points, 4 steps): 14 s on 16 vCPUs (AMD EPYC).", "r²SCAN single point with band energies (12 atoms, 126 k-points, bands at 208 k-points): 17 s on 16 vCPUs (AMD EPYC).", "r²SCAN single point with density of states (12 atoms, 54 k-points, 432-point k-mesh for the density of states): 10 s on 16 vCPUs (AMD EPYC).", "r²SCAN+SOC single point with density of states (12 atoms, 54 k-points, 432-point k-mesh for the density of states): 52 s on 16 vCPUs (AMD EPYC).", "Together these used 75 vCPU-minutes."]}}